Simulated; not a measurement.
{"formula": "C6H16Cl2N2Pd", "space_group": "Cc", "property": "electric field gradients and quadrupole couplings", "method": {"name": "r²SCAN+rVV10", "program": "dft", "known_error": "In our tests on 74 crystals, 83 quadrupole couplings of various elements lay typically 10% from the measured ones, and within 25% four times in five, though small ones can be far off."}, "notes": ["The gradients are for atoms at rest. Vzz is the tensor's principal value of largest size. A coupling is the size of eQVzz/h, for the isotope's tabulated quadrupole moment Q (Stone, IAEA, INDC(NDS)-0833, 2021). A site's number counts its element's sites in the structure's order.", "Our tests had no ²H, and no ¹⁴N in a molecule. Where water or a CH₃, NH₃ or NH₄ group turns, a measured coupling is an average, and can be far smaller.", "The remaining notes are on the crystal's structure and ground state.", "In a crystal of molecules, the gap in r²SCAN+rVV10 was typically 35 to 45% narrower than by G₀W₀ in our tests."], "structure": {"cell": {"a": 15.931, "b": 5.856, "c": 11.736, "beta": 114.75}, "sites": [["N", "4a", 0, 0.0191, 0], ["N", "4a", 0.1847, 0.1516, 0.1422], ["H", "4a", 0.0162, 0.2659, 0.877], ["H", "4a", 0.0547, 0.2312, 0.419], ["H", "4a", 0.0898, 0.2529, 0.5833], ["H", "4a", 0.1479, 0.122, 0.9488], ["H", "4a", 0.1976, 0.1318, 0.7607], ["H", "4a", 0.2031, 0.4482, 0.0535], ["H", "4a", 0.2199, 0.1006, 0.5392], ["H", "4a", 0.2527, 0.1231, 0.3385], ["H", "4a", 0.2616, 0.4485, 0.2206], ["H", "4a", 0.3022, 0.0416, 0.7532], ["H", "4a", 0.3042, 0.2784, 0.1298], ["H", "4a", 0.3666, 0.4797, 0.9932], ["H", "4a", 0.4054, 0.25, 0.927], ["H", "4a", 0.4071, 0.2399, 0.3831], ["H", "4a", 0.4379, 0.4613, 0.3022], ["H", "4a", 0.4506, 0.2819, 0.0926], ["Pd", "4a", 0.0598, 0.2459, 0.1473], ["C", "4a", 0.0766, 0.1332, 0.5062], ["C", "4a", 0.1607, 0.0074, 0.0277], ["C", "4a", 0.2377, 0.0159, 0.2564], ["C", "4a", 0.2421, 0.3456, 0.1362], ["C", "4a", 0.4255, 0.3739, 0.0039], ["C", "4a", 0.4633, 0.3451, 0.3828], ["Cl", "4a", 0.1352, 0.4985, 0.3102], ["Cl", "4a", 0.4184, 0.1626, 0.6492]], "relaxed_in": "r²SCAN+rVV10", "starting_structure": "a measured one from the Crystallography Open Database"}, "values": {"sites": {"N1": {"Vzz_1e21_V_per_m2": -4.46, "asymmetry": 0.09, "isotope": "14N", "quadrupole_coupling_size_MHz": 2.2, "highest_NQR_line_MHz": 1.7}, "N2": {"Vzz_1e21_V_per_m2": -4.67, "asymmetry": 0.08, "isotope": "14N", "quadrupole_coupling_size_MHz": 2.31, "highest_NQR_line_MHz": 1.77}, "H1": {"Vzz_1e21_V_per_m2": 2.69, "asymmetry": 0.07, "isotope": "2H", "quadrupole_coupling_size_MHz": 0.186, "highest_NQR_line_MHz": 0.143}, "H2": {"Vzz_1e21_V_per_m2": 2.55, "asymmetry": 0.05, "isotope": "2H", "quadrupole_coupling_size_MHz": 0.176, "highest_NQR_line_MHz": 0.135}, "H3": {"Vzz_1e21_V_per_m2": 2.59, "asymmetry": 0.07, "isotope": "2H", "quadrupole_coupling_size_MHz": 0.179, "highest_NQR_line_MHz": 0.137}, "H4": {"Vzz_1e21_V_per_m2": 2.63, "asymmetry": 0.06, "isotope": "2H", "quadrupole_coupling_size_MHz": 0.182, "highest_NQR_line_MHz": 0.139}, "H5": {"Vzz_1e21_V_per_m2": 2.66, "asymmetry": 0.08, "isotope": "2H", "quadrupole_coupling_size_MHz": 0.184, "highest_NQR_line_MHz": 0.141}, "H6": {"Vzz_1e21_V_per_m2": 2.71, "asymmetry": 0.07, "isotope": "2H", "quadrupole_coupling_size_MHz": 0.187, "highest_NQR_line_MHz": 0.144}, "H7": {"Vzz_1e21_V_per_m2": 2.6, "asymmetry": 0.06, "isotope": "2H", "quadrupole_coupling_size_MHz": 0.18, "highest_NQR_line_MHz": 0.137}, "H8": {"Vzz_1e21_V_per_m2": 2.73, "asymmetry": 0.06, "isotope": "2H", "quadrupole_coupling_size_MHz": 0.189, "highest_NQR_line_MHz": 0.144}, "H9": {"Vzz_1e21_V_per_m2": 2.77, "asymmetry": 0.06, "isotope": "2H", "quadrupole_coupling_size_MHz": 0.191, "highest_NQR_line_MHz": 0.146}, "H10": {"Vzz_1e21_V_per_m2": 2.6, "asymmetry": 0.08, "isotope": "2H", "quadrupole_coupling_size_MHz": 0.179, "highest_NQR_line_MHz": 0.138}, "H11": {"Vzz_1e21_V_per_m2": 2.66, "asymmetry": 0.07, "isotope": "2H", "quadrupole_coupling_size_MHz": 0.183, "highest_NQR_line_MHz": 0.141}, "H12": {"Vzz_1e21_V_per_m2": 2.75, "asymmetry": 0.08, "isotope": "2H", "quadrupole_coupling_size_MHz": 0.19, "highest_NQR_line_MHz": 0.147}, "H13": {"Vzz_1e21_V_per_m2": 2.68, "asymmetry": 0.08, "isotope": "2H", "quadrupole_coupling_size_MHz": 0.185, "highest_NQR_line_MHz": 0.142}, "H14": {"Vzz_1e21_V_per_m2": 2.8, "asymmetry": 0.07, "isotope": "2H", "quadrupole_coupling_size_MHz": 0.194, "highest_NQR_line_MHz": 0.148}, "H15": {"Vzz_1e21_V_per_m2": 2.58, "asymmetry": 0.08, "isotope": "2H", "quadrupole_coupling_size_MHz": 0.178, "highest_NQR_line_MHz": 0.137}, "H16": {"Vzz_1e21_V_per_m2": 2.71, "asymmetry": 0.08, "isotope": "2H", "quadrupole_coupling_size_MHz": 0.187, "highest_NQR_line_MHz": 0.144}, "Pd": {"Vzz_1e21_V_per_m2": null}, "C1": {"Vzz_1e21_V_per_m2": 3.19, "asymmetry": 0.3}, "C2": {"Vzz_1e21_V_per_m2": 3.18, "asymmetry": 0.23}, "C3": {"Vzz_1e21_V_per_m2": 3.37, "asymmetry": 0.11}, "C4": {"Vzz_1e21_V_per_m2": 3.33, "asymmetry": 0.15}, "C5": {"Vzz_1e21_V_per_m2": 3.35, "asymmetry": 0.17}, "C6": {"Vzz_1e21_V_per_m2": 3.37, "asymmetry": 0.1}, "Cl1": {"Vzz_1e21_V_per_m2": 16.5, "asymmetry": 0.17, "Vzz_axis": "towards a neighbouring Pd", "isotope": "35Cl", "quadrupole_coupling_size_MHz": 32.5, "highest_NQR_line_MHz": 16.3}, "Cl2": {"Vzz_1e21_V_per_m2": 17.5, "asymmetry": 0.16, "Vzz_axis": "towards a neighbouring Pd", "isotope": "35Cl", "quadrupole_coupling_size_MHz": 34.6, "highest_NQR_line_MHz": 17.4}}}, "ground_state": {"method": "r²SCAN+rVV10", "program": "dft", "energy_above_hull_meV_per_atom": 156, "magnetic_order": "none"}, "notes_on_the_results": {"notes": ["In 10²¹ V/m², Vzz comes out as −11.1 (asymmetry 0.10) at Pd. That isn't given as a value, since it's what is left of large parts that cancel, on which our codes have disagreed.", "By Löwdin's projections, Cl1's p orbital along the axis of Vzz holds 1.67 electrons, and the two across it 1.95 each on average; Cl2's p orbital along the axis of Vzz holds 1.66 electrons, and the two across it 1.96 each on average. These counts move charge from anions to cations, so they compare only between sites with like neighbours, and to about 0.03 electron. In our tests such counts followed large changes of a gradient, but not always those of about 10%."]}, "run_times": {"this_property": ["r²SCAN+rVV10 single point with electric field gradients (54 atoms, 100 k-points): 17 s on 16 vCPUs (AMD EPYC).", "r²SCAN+rVV10 single point (54 atoms, 100 k-points): 72 s on 16 vCPUs (Intel Xeon).", "Together these used 24 vCPU-minutes."]}}